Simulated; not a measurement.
{"formula": "C4H12N6", "space_group": "P2_1/c", "property": "refractive index and optical absorption", "method": {"name": "r²SCAN+rVV10 by independent particles, moved to HSE06's gap, without excitons, local fields, phonons or spin–orbit coupling", "program": "dft", "known_error": "In our tests on three crystals of molecules or rare-gas atoms the refractive index was 6 to 9% too high, partly because their relaxed cells are denser than the measured ones."}, "notes": ["The onsets rest on HSE06's gap, which is too narrow in such crystals, and leave out excitons, which lower a real edge and so take back much of that error, or reverse it. In our two tests, that gap lay 0.3 and 0.4 eV above the measured edge of absorption.", "Coordinates of k are in the reciprocal axes of the conventional cell.", "The remaining notes are on the crystal's structure and ground state.", "In a crystal of molecules, the gap in r²SCAN+rVV10 was typically 35 to 45% narrower than by G₀W₀ in our tests."], "values": {"refractive_index_at_long_wavelengths": 1.66, "electronic_permittivity": 2.76, "refractive_index_at_589_nm": 1.68, "refractive_index_at_589_nm_by_polarisation": {"at 6° from c": 1.67, "along b": 1.68, "nearly perpendicular to the bc plane": 1.69}, "birefringence_at_long_wavelengths": 0.022, "birefringence_at_589_nm": 0.023, "abbe_number": 58, "onset_of_direct_absorption_at_1_per_μm_eV": 6.3, "onset_above_band_gap_eV": 0.36, "onset_of_direct_absorption_at_10_per_μm_eV": 6.36, "direct_absorption_at_589_nm_per_μm": 0, "efficiency_of_an_ideal_solar_cell_0.5_μm_thick_by_direct_absorption_percent": 0.0}, "structure": {"cell": {"a": 6.168, "b": 4.774, "c": 12.529, "beta": 117.71}, "sites": [["C", "4e", 0.2096, 0.1873, 0.4611], ["C", "4e", 0.2821, 0.5971, 0.1326], ["H", "4e", -0.0002, 0.0398, 0.1041], ["H", "4e", 0.1523, 0.5687, 0.2561], ["H", "4e", 0.2603, 0.009, 0.4215], ["H", "4e", 0.3348, 0.769, 0.0903], ["H", "4e", 0.3745, 0.1925, 0.0184], ["H", "4e", 0.4459, 0.0264, 0.688], ["N", "4e", 0.0412, 0.1386, 0.8632], ["N", "4e", 0.1058, 0.0874, 0.5384], ["N", "4e", 0.1868, 0.7193, 0.2074]], "relaxed_in": "r²SCAN+rVV10", "starting_structure": "a measured one from the Crystallography Open Database"}, "ground_state": {"method": "r²SCAN+rVV10", "program": "dft", "energy_above_hull_meV_per_atom": 281, "magnetic_order": "none"}, "notes_on_the_results": {"notes": ["Every transition is moved up by 1.15 eV, which makes the least direct gap 6.28 eV, as in HSE06. The band gap in HSE06 is 5.94 eV, and without phonons nothing is absorbed between the two.", "The transition across r²SCAN+rVV10's least direct gap, at the zone-boundary point k = (0.5, 0, 0), is weak: its Kane energy 2|p|²/m is 0.10 eV, as a mean over polarisations. The first transition at that point whose mean Kane energy is 1 eV or more lies 2.33 eV higher. But absorption is strong just above that gap, so the transition across the least direct gap doesn't describe the edge.", "Some polarisation reaches 1 per μm at 6.29 eV, and at 6.42 eV all of them do, a spread of 0.13 eV. The first polarisation lies along b and the last nearly perpendicular to the ab plane, 90° apart.", "Up to 13 eV, the mean ε₂, smoothed by 0.1 eV, has peaks of 1.3 at 6.6 eV, 1.5 at 7.7 eV and 2.6 at 11.3 eV.", "The remaining notes are on the crystal's structure and ground state.", "Its volume ends 6% smaller than in the measured structure from which it began. The calculation leaves out thermal and zero-point expansion."]}, "run_times": {"this_property": ["HSE06 single point with band energies (44 atoms, 18 k-points, bands at 8 k-points): 16 s on 16 vCPUs (AMD EPYC).", "r²SCAN+rVV10 single point with independent-particle optics (44 atoms, 60 k-points, 30-point k-mesh for the optics, 149 bands, k·p interpolation between the k-points): 17 s on 16 vCPUs (AMD EPYC).", "r²SCAN+rVV10 single point with independent-particle optics (44 atoms, 60 k-points, 1 k-point for the optics, 65 empty bands): 13 s on 16 vCPUs (AMD EPYC).", "Together these used 12 vCPU-minutes."]}}